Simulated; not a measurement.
{"formula": "Ti0.75Zn0.25NiSb", "space_group": "F-43m", "property": "random alloy", "of": {"alloy": "Ti1-xZnxNiSb", "x": 0.25}, "method": {"name": "r²SCAN on a special quasirandom cell of 60 atoms, at 0 K and without the entropy of mixing", "program": "The DFT code, and icet 4.0 for the arrangement", "known_error": "We have no test on such alloys, and in our tests on eight alloys of two metals, the mixing energy missed the measured or fitted one by 17 meV per atom on average, and by 48 in Cu–Au."}, "notes": ["The cell's spins were started in the antiferromagnetic order that was found for TiNiSb. No other start was tried, so a lower state may exist, and a real alloy's spins may be disordered. The mixing energy is taken from each end member's own lowest state, which for NiZnSb has no moments.", "In our tests on metals, r²SCAN made strong magnets' moments 14% too large on average, and gave moments to many that have no magnetic order, which can also shift a mixing energy.", "Without a U, r²SCAN's gap in a compound with moments on an open d shell can be several times too narrow, or missing.", "The distances are means over each shared site's 4 nearest atoms."], "values": {"mixing_energy_meV_per_atom": -39.6, "interaction_parameter_eV_per_shared_site": -0.633, "formation_energy_eV_per_atom": -0.518, "net_spin_moment_μB_per_atom": null, "mean_sizes_of_spin_moments_in_atomic_spheres_μB": {"Ti": 0.16}, "density_g_per_cm3": 7.5, "volume_Å3_per_atom": 17.17, "volume_above_vegards_law_percent": -0.1, "mean_nearest_neighbour_distances_Å": {"Ti–Ni": 2.55, "Zn–Ni": 2.58}}, "structure": {"cell": {"a": 5.907}, "sites": [[{"Ti": 0.75, "Zn": 0.25}, "4a", 0, 0, 0], ["Ni", "4c", 0.25, 0.25, 0.25], ["Sb", "4b", 0.5, 0.5, 0.5]], "relaxed_in": "r²SCAN", "starting_structure": "one between the relaxed TiNiSb and NiZnSb, both begun in the structure of TiNiSb, which is a measured one from the Crystallography Open Database"}, "ground_state": {"method": "r²SCAN", "program": "dft", "energy_above_hull_meV_per_atom": 63}, "notes_on_the_results": {"notes": ["Among measured and predicted phases the hull is of Ti3Ni4Sb4 (I-42m), Ni2Zn11 (I-43m), TiZnSb (P4/nmm) and ZnSb2 (P2_1/c), and lies 103 meV per atom below the end members in this structure, from which the mixing energy is taken.", "The mixing energy takes the end members on the cell's own k-points, and would be −39.7 meV per atom with them on their usual meshes. In our tests on small cells of metals, the k-points left errors of up to 4 meV per atom in the mixing energy.", "The cell's net moment of 0.02 μB per atom doesn't count as a value, since it depends on how this one arrangement shares the atoms between the two directions of spin.", "The structure is the supercell's average, in TiNiSb's symmetry, and the atoms lie up to 0.08 Å from its sites. A learned potential took the relaxation's first steps, and DFT finished it.", "The formation energy is relative to ω-Ti (lower in r²SCAN than its usual form), hcp Zn, ferromagnetic fcc Ni and rhombohedral Sb."]}, "run_times": {"this_property": ["r²SCAN single point, 8 runs: from 4 s (3 atoms, 6×6×6 k-mesh, spin-polarised) to 20 s (6 atoms, 512 k-points, spin-polarised, light settings) on 4 vCPUs (AMD EPYC), summing to 78 s.", "r²SCAN single point (6 atoms, 2,048 k-points, spin-polarised): 18 s on 16 vCPUs (AMD EPYC).", "r²SCAN relaxation, 4 runs: from 8 s (3 atoms, 9×9×9 k-mesh, 4 steps) to 2.9 min (6 atoms, 2,048 k-points, spin-polarised, 5 steps) on 4 vCPUs, summing to 4.0 min.", "r²SCAN single point with band energies (6 atoms, 2,048 k-points, bands at 213 k-points, spin-polarised): 50 s on 4 vCPUs (Intel Xeon 6975P-C).", "r²SCAN single point with density of states (6 atoms, 196 k-points, 1,568-point k-mesh for the density of states, spin-polarised): 20 s on 4 vCPUs (AMD EPYC 9R45).", "r²SCAN+SOC single point with density of states (6 atoms, 196 k-points, 1,568-point k-mesh for the density of states): 4.8 min on 4 vCPUs (AMD EPYC 9R45).", "The learned potential PET-OMat, first guess at the structure, which DFT may not use (3 atoms): 10 s on 4 vCPUs (AMD EPYC).", "r²SCAN single point, 6 runs (3 atoms): from 6 s (1,024 k-points, light settings) to 1.7 min (2,000 k-points) on 4 vCPUs (Intel Xeon), summing to 2.4 min.", "r²SCAN single point, 2 runs (spin-polarised): 2.6 min (6 atoms, 1,000 k-points) and 16 min (60 atoms, 100 k-points) on 16 vCPUs.", "r²SCAN relaxation, 4 runs (3 atoms): from 7 s (7×7×7 k-mesh, 2 steps) to 19 s (16×16×16 k-mesh, 4 steps) on 4 vCPUs (Intel Xeon), summing to 43 s.", "r²SCAN relaxation (60 atoms, 48 k-points, spin-polarised, 5 steps): 33 min on 16 vCPUs (Intel Xeon).", "r²SCAN single point with band energies (3 atoms, 1,024 k-points, bands at 145 k-points): 10 s on 4 vCPUs (Intel Xeon).", "The learned potential PET-OMat, relaxations of the shaken end members, with the choice of their supercell (60 atoms): 22 s on 4 vCPUs (Intel Xeon).", "icet and the learned potential PET-OMat, search for a special quasirandom structure, and its relaxation to start DFT from (60 atoms): 19 s on 4 vCPUs (Intel Xeon).", "Together these used 15 vCPU-hours.", "Of these, the runs added for a random alloy's supercell (methods run: r²SCAN, a learned potential) used 15 vCPU-hours.", "A calculation may also rest on runs that weren't added for it.", "Its runs, timed or not, include those on its pure end members."]}}